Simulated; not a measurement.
{"material": "amorphous Si₇₀B₃₀ oxynitride with 43% N", "nominal_atomic_percent": {"B": 11.89, "N": 25.95, "O": 34.4, "Si": 27.75}, "how_its_cells_were_made": "The learned potential PET-MAD-S 1.6 cooled 6 melts of about 100 atoms (starting temperature 3900 to 4400 K) at 110 to 120 K/ps, with its pressure corrected to DFT's, to 45% of their starting temperature, and then to 300 K in a few ps. VASP, in r²SCAN+rVV10 without spin, then relaxed each glass's atoms and volume at 0 K. Springs kept the hot anions from pairing. So fast a quench leaves more disorder than a real glass has, and the composition may really crystallise or unmix.", "caution": "Some of these results are doubtful; see the notes after them.", "cell": "Number 1 of 6. One cell's values scatter about the glass's.", "atoms_in_the_cell": {"B": 12, "N": 26, "O": 35, "Si": 28}, "structure": {"method": "A learned potential's quench, last relaxed in r²SCAN+rVV10 by our DFT code.", "cubic_cell_side_angstrom": 10.956, "positions_angstrom": {"B": [[1.34, 5.63, 2.39], [5.05, 3.23, 0.72], [3.07, 5.01, 5.1], [10.76, 4.46, 3.53], [2.85, 7.65, 10.05], [10.52, 2.98, 7.62], [3.77, 5.0, 10.26], [6.87, 2.17, 1.95], [10.94, 6.9, 3.91], [8.69, 0.91, 0.87], [2.5, 2.63, 5.39], [3.19, 1.01, 4.79]], "N": [[0.57, 6.97, 2.6], [9.59, 3.6, 3.93], [3.6, 1.8, 5.91], [8.15, 0.55, 6.92], [9.0, 10.43, 0.55], [8.11, 1.6, 2.02], [3.75, 7.56, 7.26], [5.14, 6.97, 2.28], [10.33, 8.06, 4.6], [2.05, 0.3, 2.13], [4.04, 8.76, 9.68], [5.74, 2.77, 1.86], [3.79, 10.8, 4.24], [4.84, 8.32, 4.81], [10.47, 3.99, 6.59], [4.46, 10.31, 7.02], [0.73, 4.41, 2.5], [2.76, 6.21, 2.21], [10.95, 5.6, 4.55], [2.24, 4.07, 5.57], [9.34, 1.72, 10.82], [1.96, 1.74, 4.4], [3.53, 6.39, 10.5], [2.34, 8.43, 0.43], [3.75, 6.11, 4.8], [4.52, 4.53, 0.51]], "O": [[1.34, 6.1, 6.96], [8.73, 4.55, 10.6], [6.25, 10.77, 5.08], [3.33, 4.12, 9.31], [7.83, 8.08, 5.83], [3.43, 1.57, 8.52], [6.01, 6.19, 6.3], [8.13, 6.71, 7.9], [7.9, 3.22, 6.37], [6.09, 8.32, 8.0], [9.13, 7.36, 0.24], [6.93, 6.51, 10.05], [0.62, 0.17, 10.83], [10.61, 1.67, 7.23], [7.81, 7.6, 3.38], [8.23, 1.52, 4.52], [1.47, 8.59, 6.35], [5.82, 1.82, 7.44], [7.86, 2.64, 8.87], [10.36, 10.11, 6.41], [1.83, 7.65, 9.01], [8.4, 5.53, 5.5], [7.92, 8.92, 9.61], [7.42, 5.88, 1.53], [10.38, 3.32, 8.94], [4.39, 9.89, 1.56], [0.89, 10.28, 4.3], [2.82, 8.6, 3.08], [9.94, 10.68, 8.87], [10.52, 1.22, 2.98], [3.16, 0.08, 10.67], [8.59, 10.01, 4.39], [4.82, 2.34, 10.62], [7.04, 8.58, 1.17], [2.17, 2.32, 10.85]], "Si": [[7.79, 0.16, 5.26], [4.13, 6.04, 1.16], [4.87, 9.97, 5.33], [4.36, 1.12, 7.28], [9.17, 2.05, 3.34], [7.41, 2.07, 7.42], [1.9, 7.72, 1.87], [9.05, 4.04, 5.56], [2.04, 7.49, 7.43], [1.95, 0.81, 0.47], [9.77, 0.27, 7.37], [7.59, 6.58, 6.38], [1.01, 0.72, 3.46], [3.6, 9.56, 0.11], [4.55, 8.88, 8.1], [10.06, 0.23, 10.36], [3.32, 10.25, 2.72], [4.69, 7.05, 5.97], [7.24, 7.63, 8.9], [8.66, 8.4, 4.49], [3.43, 2.55, 9.81], [6.83, 7.28, 2.14], [8.34, 8.86, 0.23], [4.02, 7.35, 3.53], [8.15, 6.01, 0.08], [0.31, 9.25, 5.41], [0.69, 5.02, 5.98], [9.06, 3.12, 9.87]]}}, "density": {"method": "The volume that VASP's r²SCAN+rVV10 gave after the learned potential's quench.", "known_error": "It was 4% from the measured density (root mean square) in 45 oxide glasses and dense films.", "g_per_cm3": 2.32}, "thermal_conductivity": {"method": "Calculated by the harmonic theory of Allen and Feldman, in r²SCAN+rVV10 without spin, by our plane-wave PAW DFT code. That relaxed the cell's atoms again at its volume, to 0.003 eV/Å, and found its force constants by perturbation theory, at 500 eV and Γ. They were interpolated to 4×4×4 wavevectors, with the long-ranged forces of the Born charges. A mode's diffusivity sums its couplings to the others by the heat flux, and we gave that sum's delta function a Gaussian's standard deviation of 1.8 meV, which is four spacings of the lower half of the modes. The modes have Bose–Einstein statistics, and the structure is frozen at every temperature. Anharmonicity, the long free paths of sound waves, any electrons' heat and a film's interfaces are left out.", "known_error": "It usually reads low, and it failed its check on films. For about 55 bulk oxide glasses at room temperature, it gave a median 0.8 of the measured value, and 0.65 to 1.1 for eight in ten. About a quarter of those were measured as diffusivities, which we multiplied by our own heat capacities. For 19 oxide and nitride films the median was 0.8 too, but that range was 0.5 to 1.6, and it predicted the changes between one laboratory's films no better than assuming none. In–Zn and In–Ga–Zn oxides read 0.45 to 0.75, and no oxide of Hf or Zr could be checked. Other temperatures are nearly unchecked, and the cold values can be much lower still, as Si₃N₄'s was at 100 K.", "at_300_k_w_per_m_k": 1.04, "along_x_y_and_z_at_300_k_w_per_m_k": [0.88, 1.11, 1.11], "by_temperature_w_per_m_k": {"100 K": 0.451, "150 K": 0.663, "200 K": 0.822, "250 K": 0.942, "300 K": 1.04, "400 K": 1.16, "500 K": 1.25, "600 K": 1.3}}, "dielectric_response": {"method": "Perturbation theory in r²SCAN+rVV10 by our DFT code, on a shifted 2×2×2 mesh, with the ions' part from the harmonic modes at Γ. One soft mode can dominate that part in a cell.", "known_error": "These weren't themselves checked against measurements. In 356 oxide cells both constants were a median 2% above those of a method in VASP, whose static constant erred by about 25% against measured oxides. That one was 1.6 to 1.8 times too high for five of nine films with much La or Zr, and only 0.4 to 0.6 of the four highest measured constants, those of Nb₂O₅, SrTa₂O₆, LaLuO₃ and a bismuth borate.", "electronic_dielectric_constant": 2.72, "static_dielectric_constant": 5.05, "mean_born_charges_e": {"B": 1.91, "N": -2.03, "O": -1.76, "Si": 3.27}}, "notes_on_the_results": {"caution": ["In this cell, as last relaxed in r²SCAN+rVV10 by our DFT code, boron has only two neighbours within 2 Å at 2 of 12 sites. The learned potential's fast quench often leaves such atoms, which a real glass needn't have. In r²SCAN+rVV10, cells with them typically have a harmonic mode at 1,800 to 2,100 cm⁻¹, which cells without them lack."]}, "run_times": ["r²SCAN+rVV10 relaxation, perturbation theory with a field and Allen–Feldman sums in our DFT code (101 atoms): 336 s on 16 vCPUs (AMD EPYC)."]}